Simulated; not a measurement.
{"formula": "ZrIrGa4", "space_group": "Cmcm", "property": "electric field gradients and quadrupole couplings", "method": {"name": "r²SCAN", "program": "dft", "known_error": "These runs use's own PAW data, which differ from the ground state's."}, "notes": ["The gradients are for atoms at rest. Vzz is the tensor's principal value of largest size. A coupling is the size of eQVzz/h, for the isotope's tabulated quadrupole moment Q (Stone, IAEA, INDC(NDS)-0833, 2021). A site's number counts its element's sites in the structure's order.", "Spin–orbit coupling is left out, which can move the gradients at and beside Ir. In our tests it moved some heavy elements' by next to nothing, and Bi's in Bi₂Se₃ by over half."], "caution": "Some of these results are doubtful; see the notes after them.", "values": {"sites": {"Zr": {"Vzz_1e21_V_per_m2": 7.41, "asymmetry": 0.85, "isotope": "91Zr", "quadrupole_coupling_size_MHz": 31.5, "highest_NQR_line_MHz": 8.55}, "Ir": {"Vzz_1e21_V_per_m2": 14.7, "asymmetry": 0.13, "Vzz_axis": "along c", "isotope": "191Ir", "quadrupole_coupling_size_MHz": 291, "highest_NQR_line_MHz": 146}, "Ga1": {"Vzz_1e21_V_per_m2": -6.03, "asymmetry": 0.85, "isotope": "69Ga", "quadrupole_coupling_size_MHz": 24.9, "highest_NQR_line_MHz": 13.9}, "Ga2": {"Vzz_1e21_V_per_m2": -16.5, "asymmetry": 0.17, "isotope": "69Ga", "quadrupole_coupling_size_MHz": 68.3, "highest_NQR_line_MHz": 34.3}, "Ga3": {"Vzz_1e21_V_per_m2": 6.25, "asymmetry": 0.09, "isotope": "69Ga", "quadrupole_coupling_size_MHz": 25.9, "highest_NQR_line_MHz": 12.9}}}, "structure": {"cell": {"a": 4.109, "b": 14.941, "c": 6.601}, "sites": [["Zr", "4c", 0, 0.3735, 0.25], ["Ir", "4c", 0, 0.7195, 0.25], ["Ga", "4a", 0, 0, 0], ["Ga", "4c", 0, 0.5563, 0.25], ["Ga", "8f", 0, 0.1771, 0.0455]], "relaxed_in": "r²SCAN", "starting_structure": "a calculated one from the Alexandria database"}, "ground_state": {"method": "r²SCAN", "program": "dft", "energy_above_hull_meV_per_atom": 107, "magnetic_order": "none"}, "notes_on_the_results": {"notes": ["By Löwdin's projections in the DFT code, Ir's d orbitals hold 8.14 electrons, and dxy + dx²−y² − (dxz + dyz)/2 − dz² is −0.01, with z along the axis of Vzz. These counts move charge from anions to cations, so they compare only between sites with like neighbours, and to about 0.03 electron. A positive imbalance makes Vzz more positive, but uneven p orbitals, which aren't counted, often outweigh it.", "The gradient at Ir is less sure than the known error says.", "At Zr, Ga1, Ga2 and Ga3, a coarser mesh of k-points may change the gradient by up to a quarter, or by 0.04 × 10²¹ V/m² where it is small.", "Where the asymmetry is near 1, Vzz's sign and axis say little."]}, "run_times": {"this_property": ["r²SCAN single point with electric field gradients (12 atoms, 1,080 k-points): 1.9 min on 4 vCPUs (Intel Xeon).", "r²SCAN single point with electric field gradients on a coarser k-mesh as a check (12 atoms, 480 k-points): 37 s on 4 vCPUs (Intel Xeon).", "r²SCAN single point (12 atoms, 480 k-points): 20 s on 16 vCPUs (AMD EPYC).", "Together these used 15 vCPU-minutes."]}}